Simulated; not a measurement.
{"formula": "AlVO4", "space_group": "Cmcm", "property": "Seebeck coefficient against doping and temperature", "of": {"carriers": "electrons"}, "method": {"name": "Boltzmann equation at a constant relaxation time, on r²SCAN's bands with spin–orbit coupling", "program": "The DFT code and BoltzTraP2 26.3.1", "known_error": "In our only tests with gaps over 1 eV in r²SCAN, on three oxides and TiCoSb, whose gaps reach 2.2 eV, it fell short of all 14 measured coefficients, typically by a third."}, "notes": ["BoltzTraP2 interpolated the bands from 113 k-points that symmetry leaves distinct, and misses further points near the edges by about 1 meV.", "Each mass is that of one parabolic band with as many electrons and the same conductivity or Seebeck coefficient.", "The values without an axis are for grains of all orientations side by side.", "While one sign of carrier conducts, the coefficient depends on how the relaxation time changes with energy, and not on its length. The second set of values has scattering in proportion to the density of states, which in doped crystals missed measurements by more, nearly always falling short, and sometimes had the wrong sign.", "Doping only moves the Fermi level in the static crystal's bands, which is crude at 10²¹ per cm³. Phonon drag and polarons are left out, and whether the crystal can be so doped or so heated isn't calculated.", "The remaining notes are on the crystal's structure and ground state.", "In our tests on thirteen oxides of pentavalent V, the gap in r²SCAN was from 13% narrower than the measured one to 30% wider, and more often wider."], "caution": "Some of these results are doubtful; see the notes after them.", "structure": {"cell": {"a": 5.497, "b": 8.067, "c": 5.822}, "sites": [["Al", "4a", 0, 0, 0], ["V", "4c", 0, 0.3578, 0.25], ["O", "8f", 0, 0.2334, 0.0257], ["O", "8g", 0.2286, 0.9807, 0.25]], "relaxed_in": "r²SCAN", "starting_structure": "a calculated one from the Alexandria database"}, "values": {"net_doping_per_cm3": [1e+18, 1e+19, 1e+20, 1e+21], "seebeck_coefficient_microvolt_per_K": {"300 K": [-813, -615, -418, -230], "600 K": [-877, -678, -480, -282], "900 K": [-900, -702, -503, -304]}, "seebeck_coefficient_with_scattering_by_density_of_states_microvolt_per_K": {"300 K": [-702, -504, -310, -149], "600 K": [-826, -628, -431, -239], "900 K": [-871, -673, -475, -278]}, "seebeck_coefficient_by_axis_microvolt_per_K": {"a": {"300 K": [-810, -612, -415, -230], "600 K": [-878, -679, -481, -283], "900 K": [-900, -702, -503, -304]}, "b": {"300 K": [-820, -621, -424, -232], "600 K": [-873, -675, -476, -277], "900 K": [-896, -697, -499, -300]}, "c": {"300 K": [-806, -608, -411, -227], "600 K": [-882, -684, -486, -289], "900 K": [-909, -710, -512, -313]}}, "conductivity_over_relaxation_time_1e18_per_ohm_m_s": {"300 K": [0.0058, 0.058, 0.57, 5.4], "600 K": [0.0044, 0.044, 0.44, 4.3], "900 K": [0.0034, 0.034, 0.34, 3.3]}, "conductivity_over_relaxation_time_by_axis_1e18_per_ohm_m_s": {"a": {"300 K": [0.0075, 0.075, 0.74, 6.9], "600 K": [0.0057, 0.057, 0.57, 5.5], "900 K": [0.0044, 0.044, 0.44, 4.3]}, "b": {"300 K": [0.0069, 0.069, 0.68, 6.7], "600 K": [0.0052, 0.052, 0.52, 5.1], "900 K": [0.004, 0.04, 0.39, 3.8]}, "c": {"300 K": [0.0029, 0.029, 0.29, 2.7], "600 K": [0.0022, 0.022, 0.22, 2.2], "900 K": [0.0018, 0.018, 0.18, 1.7]}}, "fermi_level_above_the_conduction_band_bottom_eV": {"300 K": [-0.17, -0.11, -0.05, 0.01], "600 K": [-0.41, -0.29, -0.17, -0.05], "900 K": [-0.67, -0.49, -0.31, -0.13]}, "conductivity_mass_in_electron_masses": {"300 K": [4.9, 4.9, 4.9, 5.2], "600 K": [6.4, 6.4, 6.4, 6.6], "900 K": [8.3, 8.3, 8.4, 8.6]}, "seebeck_mass_in_electron_masses": {"300 K": [12, 12, 12, 12], "600 K": [9.7, 9.7, 9.7, 9.5], "900 K": [7.8, 7.8, 7.7, 7.5]}, "highest_power_factor_over_relaxation_time_1e10_W_per_m_K2_s": {"300 K": 29, "600 K": 34, "900 K": 30}, "doping_at_that_power_factor_per_cm3": {"300 K": 1e+21, "600 K": 1e+21, "900 K": 1e+21}, "seebeck_coefficient_at_that_power_factor_microvolt_per_K": {"300 K": -230, "600 K": -282, "900 K": -304}, "gap_of_these_bands_eV": 3.54}, "ground_state": {"method": "r²SCAN", "program": "dft", "energy_above_hull_meV_per_atom": 21, "magnetic_order": "none"}, "notes_on_the_results": {"notes": ["The bands have a gap of 3.54 eV, against a gap of 3.54 eV without spin–orbit coupling.", "Within 0.3 eV of their bottom, the conduction bands have minima at Γ (one valley, shared by 2 bands), at the zone-boundary point k = (0, 1, 0) (one valley, 0.03 eV higher), at a point near k = (0.19, 1, 0.5) (2 valleys, 0.09 eV higher), at a point near k = (0, 0.48, 0) (2 valleys, 0.22 eV higher) and further off at other points. Here k is in the reciprocal axes of the conventional cell. Valleys with a barrier of under 15 meV between them count as one.", "The highest power factor is sought among the dopings of 10¹⁷ to 10²¹ per cm³ that give the coefficient the carriers' own sign, and leave the Fermi level within 0.5 eV of the gap. At 300, 600 and 900 K it is still rising at one of those limits.", "The remaining notes are on the crystal's structure and ground state.", "The crystal lies 21 meV per atom above another structure of this formula, one from the Materials Project in space group P-1."]}, "run_times": {"this_property": ["r²SCAN+SOC single point with band energies, 2 runs (12 atoms, 72 k-points): 9 s (bands at 63 k-points) and 24 s (bands at 78 k-points) on 16 vCPUs.", "BoltzTraP2, band interpolation and Boltzmann transport (12 atoms, 13 bands, 113 irreducible k-points): 8 s on 4 vCPUs (Intel Xeon).", "BoltzTraP2, band interpolation and search for valleys (12 atoms, 13 bands, 113 irreducible k-points): 2 s on 4 vCPUs (Intel Xeon).", "Together these used 9.5 vCPU-minutes."]}}